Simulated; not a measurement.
{"formula": "KTi5S8", "space_group": "C2/m", "property": "magnetic ground state among collinear orders", "method": {"name": "r²SCAN", "program": "dft", "known_error": "On metals with no moment on V to Ni or in an f shell in our tests, it told rightly whether a magnet has a net moment or is an antiferromagnet in 4 of 7, gave moments to 7 of 18 that have no magnetic order, and made weak magnets' moments several times too large. Its competing phases and elements may have used any of our builds. Put on one zero, their energies agreed within 0.13 meV per atom in nine of ten, but about one magnetic run in fifty ended in another state."}, "notes": ["The moments are spins alone, and a site's is that within a sphere whose radius is about 0.4 of its atom's shortest bond.", "A label such as Ti1 counts that element's sites, in the structure's order.", "Without a U, r²SCAN can turn an insulating sulfide or selenide with moments into a metal, as r²SCAN did GaV₄S₈ in our tests, though most such metals had no gap in HSE06 either.", "r²SCAN can give a metal moments that are too large, or that the real one lacks, and can choose the wrong order."], "caution": "Some of these results are doubtful; see the notes after them.", "structure": {"cell": {"a": 17.78, "b": 3.46, "c": 8.898, "beta": 104.83}, "sites": [["K", "2a", 0, 0, 0], ["Ti", "2d", 0, 0.5, 0.5], ["Ti", "4i", 0.1636, 0, 0.4916], ["Ti", "4i", 0.2069, 0, 0.8504], ["S", "4i", 0.0761, 0, 0.6623], ["S", "4i", 0.2583, 0, 0.3316], ["S", "4i", 0.3381, 0, 0.0046], ["S", "4i", 0.4122, 0, 0.6727]], "relaxed_in": "r²SCAN", "starting_structure": "a calculated one, made by putting other elements into a structure from the Materials Project or the Crystallography Open Database and relaxing it with the learned potential PET-OMat"}, "values": {"magnetic_order": "antiferromagnetic", "kind_of_order_is_decided_in_this_method": true, "net_moment_μB_per_formula_unit": 0.0, "site_moments_μB": {"Ti1": [0.03, -0.03], "Ti2": [0.25, -0.25], "Ti3": [0.58, -0.58]}, "list_of_orders": [{"order": "the ground state's order (spins opposed in all of the Ti2–Ti3 pairs at 3.09 Å, none of the Ti3–Ti3 pairs at 3.22 Å, none of the Ti2–Ti2 pairs at 3.46 Å, all at 3.49 Å, none of the Ti2–Ti3 pairs at 4.60 Å and all at 4.64 Å)", "energy_meV_per_magnetic_atom": -3.5}, {"order": "parallel spins (0.2 to 0.6 μB on only 3/5 of the Ti)", "energy_meV_per_magnetic_atom": 0}, {"order": "another order (0.6 μB on only 2/5 of the Ti)", "energy_meV_per_magnetic_atom": 8.4}]}, "ground_state": {"method": "r²SCAN", "program": "dft", "energy_above_hull_meV_per_atom": 2}, "notes_on_the_results": {"notes": ["By their coarse meshes of k-points, the list's energies can be several meV off.", "Spins are parallel out to 6.92 Å, and opposed in all of the Ti3–Ti3 pairs at 7.01 Å and in none at 8.34 Å. That leaves out the Ti atoms with smaller moments.", "This is the lowest state found from 17 collinear starts. The list's distances and energies, per magnetic atom, are from rougher runs with fewer k-points, on the structure relaxed from parallel spins. With the full k-points, and relaxed only where that promised a gain, this state lies 4.2 meV per magnetic atom below parallel spins. Relaxing this order promised next to no gain, so its structure is the one to which the parallel start relaxed. The list leaves out further states, from +9.1 up. The atoms that count as magnetic here are 2/5 of the Ti."]}}